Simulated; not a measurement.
{"material": "A free film of α (corundum, R-3c) Ga2O3 with (10-10) faces, 13 layers of cations thick, at its crystal's own lattice, bare", "series": ["A free film of a compound in the phase α (corundum, R-3c) with (10-10) faces, 13 layers of cations thick, at its crystal's own lattice, bare. What changes is the compound.", "A free film of α (corundum, R-3c) Ga2O3 with (10-10) faces, at its crystal's own lattice, bare. What changes is the thickness."], "method": "Plane-wave PAW DFT in VASP 6.6.1, with static nuclei and a 600 eV cutoff, on a neutral periodic film of Ga52O78 with 14 Å of vacuum and a dipole correction. It was cut from the crystal's r²SCAN+rVV10 structure (indexed on a cell of 4.991, 4.991 and 13.437 Å at 90.0°, 90.0° and 120.0°), with a face of 4.991 × 13.437 Å at 90.0°. Energies are on a 3×1 k-mesh that is shifted off Γ. There is no vibrational energy, substrate or electrode. The learned potential PET-MAD, with an electrostatic term of ours, relaxed 839 arrangements of a face on 3 cuts of the crystal, with the inside held, and then 60 whole films. It also relaxed 10 starts made from the forms that like films take at another thickness or strain, in a smaller cell or in a like compound. With steps from PET-MAD, r²SCAN+rVV10 relaxed 5 structures, and this is the lowest that keeps the phase. The others ended +0.03, +0.04, +0.08 and +0.15 eV from it. No larger cell was searched, and no other phase unless this film or a like one fell into it. Every atom was free, with no symmetry. The other functionals' values are single points on that structure and on its crystal's. By our own marks, a film keeps its phase if at most a twentieth of its middle layers' bonds break, as few are new, and as vectors they lie within 0.35 Å of the crystal's on average. A bond that moves by over 1.2 Å counts as broken.", "known_errors": ["r²SCAN+rVV10's bare surface energies, as means over Wulff shapes, against 17 measured on oxides, nearly all by calorimetry on powders: 28% off on average (our mark is 25%), and 7 are too large in size; the changes between them are 79% off (mark 50%), and 37 of 49 go the right way. This missed our marks. The measurements disagree too: monoclinic ZrO2 has 3.45 J/m² by its heat of solution (Radha et al., 2009), and 1.93 by that of adsorbing water (Drazin and Castro, 2015).", "r²SCAN+rVV10's shifts of the outer atoms, against 18 from diffraction on TiO2, Al2O3, MgO and ZnO: 64% off on average (our mark is 40%), and 12 are too large in size; 16 of 18 have the right sign. This missed our marks.", "The crystals' ionisation energies in HSE06, one-shot or self-consistent, against 9 from photoemission on oxides and GaN: 7% off on average (our mark is 10%), and 3 are too large in size; the changes between them are 71% off (mark 50%), and 24 of 27 go the right way. This missed our marks.", "A search with twice the effort, from another seed, found a lower form, by over 0.02 J/m², in 0 of 40 bare films that keep their phase. The largest gain was 0.00 J/m², or 0% of their mean surface energy.", "The records give the forms so found, but a film with no such start may have missed as much.", "In PBEsol, Quantum ESPRESSO's energies for each area differ from VASP's by 1.1% on average, in 82 of our bare films.", "On average over the 11 of our bare Ga2O3 films that had both, one-shot HSE06 differs from self-consistent HSE06 by 0.3% in the energy for each area, +0.09 eV (+1.2%) in the ionisation energy and +0.02 eV (+0.5%) in the gap."], "thickness_at_the_crystal's_density_nm": 1.87, "r²SCAN+rVV10_phase": "Of the 168 bonds that its middle has as cut, it has broken 0, and it has made 0 new. As vectors they lie 0.03 Å from the crystal's. The coordination there is 5.7. So it keeps its phase.", "energies": {"about": "The film's energy over that of its crystal, for the area of its two faces, so it's their mean.", "surface_energy_J_per_m2": {"r²SCAN+rVV10": 2.032, "r²SCAN": 1.77, "PBEsol": 1.601, "LDA": 1.86, "spread_as_percent_of_the_main_value": 21}, "the_compound's_usual_phase": "β (C2/m)", "the_film's_energy_over_that_phase's_crystal_meV_per_cation": {"r²SCAN+rVV10": 325.9, "r²SCAN": 313.5, "PBEsol": 282.5, "LDA": 293.3}, "its_own_crystal's_part_of_that_meV_per_cation": {"r²SCAN+rVV10": -1.3, "r²SCAN": 28.6, "PBEsol": 24.7, "LDA": -6.1}}, "r²SCAN+rVV10_stress": {"about": "The film's stress beyond its crystal's, as the mean of its two faces. It's positive where a face would shrink, and x is along the cell's first axis.", "surface_stress_N_per_m": {"xx": 0.9, "yy": -0.88, "xy": -0.01}}, "levels_eV": {"the_top's_vacuum_over_the_bottom's": {"r²SCAN+rVV10": 0.0, "r²SCAN": 0.0, "PBEsol": 0.0, "LDA": 0.0}}, "r²SCAN+rVV10_structure": {"about": "Coordinations are Hoppe's effective ones, with their weighted bond lengths. An anion's charge is Bader's, with its hydrogens'. A face's anions are those down to 1.2 Å under its outer layer of cations.", "space_group_within_0.05_A": "P2/c", "its_cut_leaves_two_like_faces": true, "the_crystal": {"coordination": 5.7, "bond_A": 1.984, "bader_charge_e": 1.97, "anions": ["6 O on 4 cations at 2.00 Å, -1.32 e"]}, "layers_of_cations_from_the_top": {"coordination": [3.8, 5.4, 5.6, 5.6, 5.8, 5.7, 5.7, 5.7, 5.8, 5.6, 5.6, 5.4, 3.8], "bond_A": [1.862, 1.993, 1.972, 1.985, 1.982, 1.985, 1.982, 1.985, 1.982, 1.985, 1.972, 1.993, 1.862], "bader_charge_e": [1.85, 1.96, 1.97, 1.97, 1.98, 1.98, 1.98, 1.98, 1.98, 1.97, 1.97, 1.96, 1.85]}, "spacings_between_them_A": [1.034, 1.666, 1.353, 1.479, 1.418, 1.446, 1.446, 1.418, 1.479, 1.354, 1.665, 1.034], "their_changes_from_the_crystal's_percent": [-28.3, 15.6, -6.1, 2.6, -1.5, 0.4, 0.4, -1.6, 2.6, -6.0, 15.6, -28.2], "each_face's_anions_and_any_foreign_ones_inside": {"top": ["2 O on 2 cations at 1.82 Å, -1.22 e", "4 O on 3 cations at 1.96 Å, -1.22 e", "2 O on 4 cations at 1.96 Å, -1.33 e"], "bottom": ["2 O on 2 cations at 1.82 Å, -1.22 e", "4 O on 3 cations at 1.96 Å, -1.22 e", "2 O on 4 cations at 1.96 Å, -1.33 e"]}, "cell_A": [[4.991, 0.0, 0.0], [0.0, 13.437, 0.0], [0.0, 0.0, 31.8]], "fractional_positions": {"O": "0.7998 0.5877 0.7803; 0.2035 0.0878 0.7803; 0.7162 0.9079 0.7774; 0.2869 0.4078 0.7774; 0.1325 0.7603 0.7685; 0.8708 0.2603 0.7685; 0.6851 0.4193 0.7276; 0.3180 0.9193 0.7276; 0.6867 0.7484 0.7244; 0.3164 0.2484 0.7243; 0.3210 0.5844 0.7235; 0.6821 0.0844 0.7235; 0.1439 0.7503 0.6850; 0.8590 0.2503 0.6850; 0.7939 0.5837 0.6822; 0.2090 0.0836 0.6821; 0.1667 0.4168 0.6782; 0.8361 0.9167 0.6781; 0.3477 0.5820 0.6394; 0.6550 0.0819 0.6394; 0.7078 0.4162 0.6348; 0.2948 0.9162 0.6348; 0.6452 0.7493 0.6314; 0.3573 0.2493 0.6313; 0.1589 0.4157 0.5953; 0.8435 0.9157 0.5952; 0.1937 0.7488 0.5903; 0.8086 0.2489 0.5903; 0.8497 0.5825 0.5867; 0.1526 0.0825 0.5867; 0.6503 0.7487 0.5490; 0.3518 0.2487 0.5490; 0.3050 0.5818 0.5452; 0.6971 0.0818 0.5452; 0.6566 0.4154 0.5411; 0.3454 0.9154 0.5411; 0.8510 0.5820 0.5043; 0.1509 0.0820 0.5043; 0.2004 0.4153 0.5000; 0.8015 0.9153 0.5000; 0.1509 0.7486 0.4957; 0.8510 0.2486 0.4957; 0.6565 0.4152 0.4589; 0.3454 0.9152 0.4589; 0.6971 0.7489 0.4548; 0.3049 0.2489 0.4547; 0.3517 0.5819 0.4510; 0.6502 0.0820 0.4510; 0.1525 0.7482 0.4133; 0.8495 0.2482 0.4133; 0.8084 0.5818 0.4097; 0.1935 0.0818 0.4096; 0.1585 0.4150 0.4047; 0.8434 0.9150 0.4047; 0.3570 0.5815 0.3687; 0.6450 0.0815 0.3686; 0.7075 0.4146 0.3652; 0.2946 0.9146 0.3652; 0.6546 0.7488 0.3606; 0.3475 0.2488 0.3606; 0.1663 0.4142 0.3218; 0.8358 0.9141 0.3218; 0.2085 0.7472 0.3178; 0.7935 0.2472 0.3178; 0.8586 0.5806 0.3150; 0.1434 0.0806 0.3150; 0.6815 0.7466 0.2766; 0.3204 0.2466 0.2765; 0.3158 0.5826 0.2756; 0.6862 0.0826 0.2756; 0.3176 0.9117 0.2724; 0.6845 0.4117 0.2724; 0.8700 0.5708 0.2315; 0.1319 0.0708 0.2315; 0.2862 0.4233 0.2226; 0.7157 0.9232 0.2226; 0.2029 0.7433 0.2197; 0.7990 0.2433 0.2197", "Ga": "0.5129 0.5180 0.7655; 0.4903 0.0180 0.7654; 0.4658 0.8098 0.7626; 0.5375 0.3097 0.7626; 0.9772 0.6444 0.7345; 0.0259 0.1444 0.7345; 0.0325 0.3560 0.7285; 0.9709 0.8559 0.7285; 0.4821 0.6860 0.6798; 0.5210 0.1860 0.6798; 0.5109 0.4775 0.6784; 0.4920 0.9775 0.6784; 0.9990 0.5233 0.6369; 0.0040 0.0233 0.6369; 0.0072 0.3095 0.6362; 0.9951 0.8094 0.6362; 0.5056 0.3535 0.5902; 0.4967 0.8536 0.5902; 0.5012 0.6442 0.5899; 0.5011 0.1442 0.5899; 0.0052 0.4763 0.5458; 0.9967 0.9763 0.5458; 0.9993 0.6874 0.5451; 0.0027 0.1874 0.5451; 0.5038 0.5203 0.5002; 0.4980 0.0204 0.5002; 0.4980 0.8102 0.4998; 0.5038 0.3102 0.4997; 0.0027 0.6432 0.4549; 0.9992 0.1432 0.4548; 0.0052 0.3543 0.4542; 0.9967 0.8544 0.4542; 0.5010 0.6864 0.4101; 0.5011 0.1864 0.4101; 0.5054 0.4770 0.4098; 0.4965 0.9770 0.4098; 0.0070 0.5213 0.3638; 0.9950 0.0212 0.3637; 0.0036 0.8073 0.3631; 0.9986 0.3074 0.3631; 0.4917 0.8532 0.3215; 0.5104 0.3532 0.3215; 0.5204 0.6448 0.3202; 0.4816 0.1448 0.3202; 0.9705 0.9752 0.2715; 0.0316 0.4752 0.2715; 0.0253 0.6865 0.2655; 0.9765 0.1866 0.2654; 0.5368 0.5214 0.2374; 0.4652 0.0213 0.2374; 0.4897 0.8131 0.2346; 0.5121 0.3131 0.2345"}}, "run_times": ["a crystal's r²SCAN+rVV10 relaxation in VASP, with steps from PET-MAD, 2 runs (10 atoms): 616 to 629 s each on 16 vCPUs (AMD EPYC).", "a search of the faces with the learned potential PET-MAD, 4 runs (130 atoms): 336 to 651 s each on 16 vCPUs (AMD EPYC, Intel Xeon).", "a film's r²SCAN+rVV10 relaxation in VASP, with steps from PET-MAD, 5 runs (130 atoms): 2,058 to 3,464 s each on 32 vCPUs (AMD EPYC, Intel Xeon).", "relaxations with the learned potential PET-MAD, 4 runs (130 atoms): 30 to 79 s each on 8 vCPUs (AMD EPYC, Intel Xeon).", "a film's single points in VASP, in r²SCAN+rVV10, r²SCAN, PBEsol and the LDA, with Bader's charges by critic2 (130 atoms): 6,702 s on 32 vCPUs (AMD EPYC).", "a crystal's single points in VASP, in r²SCAN+rVV10, r²SCAN, PBEsol and the LDA, with Bader's charges by critic2 (10 atoms): 766 s on 8 vCPUs (Intel Xeon).", "a crystal's single points in VASP, in r²SCAN+rVV10, r²SCAN, PBEsol and the LDA, with Bader's charges by critic2, 2 runs (10 atoms): 281 to 400 s each on 16 vCPUs (AMD EPYC, Intel Xeon).", "a crystal's one-shot HSE06 single point in VASP, after one in r²SCAN+rVV10, 3 runs (10 atoms): 357 to 2,073 s each on 16 vCPUs (AMD EPYC, Intel Xeon)."]}